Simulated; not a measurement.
{"formula": "V2MoO8", "space_group": "Cmm2", "property": "point defect", "of": {"defect": "O vacancy", "site": ["O", "4e", 0, 0.0978, 0.0993]}, "method": {"name": "r²SCAN+rVV10 supercell at one k-point, searched from several starting structures in PBEsol, corrected for its size, and set against HSE06's band edges", "program": "VASP 6.6.1, with our DFT code for the band edges and the permittivity, and pydefect 0.10.1 for the correction", "known_error": "Seven anion vacancies' levels were 0.6 eV from measured ones on average; formation energies were 0.5 eV off for Schottky and Frenkel pairs, nearly all in halides, and a like calculation of neutral oxygen vacancies was 0.8 eV off."}, "notes": ["The remaining notes are on the crystal's structure and ground state.", "A real form can lie above another if it is made at high pressure or temperature. DFT can also misrank two forms, as r²SCAN puts rutile above anatase, and hcp Co above bcc.", "The gap in r²SCAN+rVV10 is typically 20 to 30% too narrow, by our tests."], "caution": "Some of these results are doubtful; see the notes after them.", "structure": {"cell": {"a": 3.641, "b": 19.144, "c": 4.062}, "sites": [["V", "4e", 0, 0.1878, 0], ["Mo", "2a", 0, 0, 0.0238], ["O", "2a", 0, 0, 0.6062], ["O", "2b", 0, 0.5, 0.1215], ["O", "4e", 0, 0.0978, 0.0993], ["O", "4e", 0, 0.1869, 0.6101], ["O", "4e", 0, 0.291, 0.0839]], "relaxed_in": "r²SCAN+rVV10", "starting_structure": "a calculated one from the Materials Project"}, "values": {"stable_charges": null, "transition_levels": null, "formation_energy_with_fermi_level_at_valence_band_top_eV": null, "formation_energy_with_fermi_level_in_mid_gap_eV": null}, "ground_state": {"method": "r²SCAN+rVV10", "program": "our DFT code", "energy_above_hull_meV_per_atom": 44, "magnetic_order": "none"}, "notes_on_the_results": {"notes": ["By its imaginary polar vibration the perfect crystal would distort at 0 K, and these numbers are for the undistorted form.", "Charges from +2 to 0 were calculated, in a supercell of 99 atoms whose images lie 10.9 Å apart. There, at one mean-value k-point, away from Γ, VASP relaxed eight defect structures with PBEsol, and then, with r²SCAN+rVV10, the best at each charge that the defect held. A relaxation stops, often at its first step in the second functional, once it is predicted to gain under 4 meV more in the first or 8 meV in the second, and that gain is counted. One that runs out of steps may have up to 50 meV left. The size correction (after Kumagai and Oba) uses a static permittivity taken as 6 to over 200 by axis. In our DFT code's perturbation theory with r²SCAN a polar vibration is imaginary, at 140i cm⁻¹, so the crystal has no static permittivity of its own, and that vibration is taken as real and very soft. Of three sites it is on the one that is lowest at a charge of +2, by 0.12 and 1.30 eV in PBEsol. Its other charges were started only there, and on another site its levels may differ. Of the five sites that O has, only three were calculated.", "The band edges are HSE06's, by our DFT code, 2.1 eV apart. Aligned by the mean electrostatic potential, HSE06's valence-band top lies 0.68 eV below r²SCAN+rVV10's, and its conduction-band bottom 0.29 eV above r²SCAN+rVV10's, whose gap is 1.14 eV with the supercell's settings. Unless it is said below, a deep level stays put while those edges move, so its depth changes by that edge's shift.", "The defect's levels aren't settled, since the perfect crystal itself gains by the distortion that the defect sets off.", "What follows is what came out all the same, and none of it is settled. Started from the distortion around one of the defect's states, the perfect supercell falls by 0.19 eV in PBEsol, and each state's energy may hold a gain of that kind. As the Fermi level rises through the gap, the defect's charge goes from +2 to +1, then 0. (+2/+1) is shallow: no deeper state of its electron was found, and a hydrogen-like model with a calculated band mass of 1 free-electron masses binds it by roughly 0.015 eV. (+1/0) is shallow: no deeper state of its electron was found, and a hydrogen-like model with a calculated band mass of 1 free-electron masses binds it by under 0.01 eV.", "At a charge of +2, one O atom nearby moves 2.5 Å, into the empty site (so that the vacancy is then on that atom's site), and then has 1 V at 1.74 Å and 1 Mo at 1.98 Å.", "Formation energy, not settled: −3.45 eV with the Fermi level in mid-gap (−5.57 eV at the valence-band top and −1.35 eV at the conduction-band bottom), under the conditions of growth that favour the defect most, with a chemical potential, counted from the element at 0 K, of −1.29 eV for O, in equilibrium with solid MoO₃ and solid V₆O₁₃ from the Materials Project. Under the conditions that favour it least, it costs 0.19 eV more. Where the energy is below zero, the defect would form until it had moved the Fermi level. These energies put the crystal 44 meV per atom above its competing phases of other formulas, so it is taken as level with them, which narrows the chemical potentials' range or fixes them.", "No run was made at a negative charge, since the search stops where PBEsol shows no level of the defect's own for more electrons, so such a state isn't ruled out.", "At a charge of +2 the vacancy has moved from the site that is named to a neighbouring one, which may be of another kind. Only the nearest neighbours are listed, so longer bonds may be left out.", "The remaining notes are on the crystal's structure and ground state.", "Another structure of this formula, one from the Materials Project in space group Cm, lies 17 meV per atom below the crystal."]}, "run_times": {"this_property": ["Our DFT code, r²SCAN single point (11 atoms, 80 k-points): 5 s on 4 vCPUs (Intel Xeon 6975P-C).", "Our DFT code, r²SCAN single point (11 atoms, 320 k-points): 5 s on 16 vCPUs (AMD EPYC).", "Our DFT code, r²SCAN single point with band energies, 4 runs (11 atoms): from 8 s (80 k-points, bands at 13 k-points) to 12 s (189 k-points, bands at 4 k-points) on 4 vCPUs, summing to 43 s.", "Our DFT code, HSE06 single point with band energies (11 atoms, 100 k-points, bands at 4 k-points): 56 s on 16 vCPUs (AMD EPYC).", "Our DFT code, r²SCAN DFPT Γ-point phonons, permittivity and Born charges with their ground state (11 atoms, 100 k-points, further k-points of its own for the field's response): 3.1 min on 4 vCPUs (Intel Xeon).", "pydefect, finite-size charge corrections, 8 runs: 3 to 8 s each on 4 vCPUs, summing to 39 s.", "Its runs, timed or not, include those on the perfect crystal, and any on an element, but not those behind its hull of competing phases."]}}